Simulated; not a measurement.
{"formula": "CoSi3P3", "space_group": "P2_1", "property": "phonon spectrum", "method": {"name": "harmonic phonons by finite displacements in r²SCAN", "program": "The DFT code for the forces and phonopy 4.13 for the interpolation, with our own scripts for the force constants and sums", "known_error": "In our tests of r²SCAN on insulators without moments, the highest optical frequency at Γ, without any longitudinal shift, was typically 1.3% from the measured one (91 crystals) and the entropy at 298 K 1.2% (62), with nine in ten within about 6 and 4%, but one soft polar mode was 30% too low."}, "notes": ["The force constants are from frozen waves at 8 distinct wavevectors, on a superlattice that is at least 11 Å across.", "The LO–TO splitting is from Born charges and ε∞ found by perturbation theory with r²SCAN.", "The optical frequencies at Γ are without the shift of the longitudinal modes.", "The sums over the modes are given whether or not the crystal survives to each temperature, and leave out anharmonicity and thermal expansion.", "An instability between the calculated wavevectors could be missed, as could a weak one to a uniform strain.", "The Debye temperature is that of a Debye spectrum with the same mean frequency, and can lie far from the usual one, which rests on the sound waves.", "The dispersion's lines are in the reciprocal axes of the conventional cell, and run from Γ up to the wave that doubles the primitive cell. A point with * is interpolated, which is least sure for the lowest branches, and can make a real mode imaginary. At ζ = 0 the longitudinal modes have their shift for that direction.", "Wavevectors q are in the reciprocal axes of the conventional cell.", "The remaining notes are on the crystal's structure and ground state.", "The gap in r²SCAN is typically 20 to 30% too narrow, by our tests."], "structure": {"cell": {"a": 5.903, "b": 5.712, "c": 12.747, "beta": 90.1}, "sites": [["Co", "2a", 0.0078, 0, 0.3784], ["Co", "2a", 0.4811, 0.0689, 0.8852], ["Si", "2a", 0.0634, 0.5364, 0.9276], ["Si", "2a", 0.0792, 0.369, 0.4542], ["Si", "2a", 0.1734, 0.5051, 0.1805], ["Si", "2a", 0.3613, 0.9503, 0.4272], ["Si", "2a", 0.3723, 0.9707, 0.7227], ["Si", "2a", 0.473, 0.9375, 0.1717], ["P", "2a", 0.0252, 0.1264, 0.6739], ["P", "2a", 0.124, 0.1423, 0.9264], ["P", "2a", 0.1315, 0.1107, 0.2196], ["P", "2a", 0.3463, 0.5778, 0.6797], ["P", "2a", 0.4134, 0.6973, 0.9506], ["P", "2a", 0.4391, 0.5527, 0.4277]], "relaxed_in": "r²SCAN", "starting_structure": "a calculated one from the Materials Project"}, "values": {"has_imaginary_modes": false, "highest_frequency_cm-1": 521, "optical_frequencies_at_gamma_cm-1": [118, 122, 130, 133, 158, 158, 162, 187, 190, 192, 198, 203, 204, 208, 211, 216, 229, 233, 234, 239, 240, 245, 246, 247, 253, 261, 272, 273, 273, 278, 281, 286, 299, 300, 305, 309, 315, 326, 329, 337, 339, 342, 348, 348, 354, 358, 362, 371, 371, 391, 398, 399, 406, 409, 411, 419, 426, 427, 431, 437, 437, 439, 442, 445, 446, 450, 456, 459, 460, 462, 470, 470, 471, 480, 485, 489, 501, 504, 508, 510, 517], "highest_longitudinal_frequency_at_gamma_cm-1": 521, "frequencies_at_zone_boundary_cm-1": {"q = (0, 0, 1/2)": [63, 63, 70, 70, 113, 115, 158, 159, 167, 174, 178, 180, 183, 187, 190, 200, 206, 208, 222, 222, 229, 233, 242, 246, 251, 255, 258, 260, 262, 267, 272, 274, 277, 281, 288, 290, 297, 303, 317, 319, 323, 332, 337, 338, 345, 349, 349, 353, 356, 366, 368, 372, 392, 396, 401, 407, 408, 411, 419, 425, 428, 429, 437, 438, 440, 442, 444, 447, 451, 456, 456, 460, 463, 468, 472, 474, 482, 483, 492, 499, 503, 509, 514, 519], "q = (0, 1/2, 0)": [115, 115, 118, 118, 164, 164, 173, 173, 177, 177, 184, 184, 192, 192, 199, 199, 207, 207, 215, 215, 227, 227, 231, 231, 242, 242, 248, 248, 263, 263, 268, 268, 271, 271, 281, 281, 311, 311, 327, 327, 335, 335, 343, 343, 345, 345, 352, 352, 363, 363, 375, 375, 396, 396, 408, 408, 415, 415, 423, 423, 428, 428, 431, 431, 439, 439, 446, 446, 453, 453, 459, 459, 469, 469, 472, 472, 486, 486, 497, 497, 506, 506, 513, 513], "q = (1/2, 0, 0)": [118, 121, 122, 123, 157, 158, 161, 164, 167, 170, 172, 176, 191, 192, 200, 202, 205, 211, 215, 216, 230, 233, 235, 236, 247, 251, 255, 257, 262, 262, 265, 274, 281, 284, 290, 297, 300, 302, 305, 310, 324, 325, 328, 330, 335, 343, 345, 352, 352, 363, 368, 374, 390, 396, 402, 407, 413, 417, 426, 426, 430, 431, 431, 439, 440, 442, 446, 450, 452, 454, 456, 458, 465, 468, 473, 479, 479, 485, 493, 497, 498, 501, 511, 514], "q = (1/2, 0, 1/2)": [126, 131, 135, 141, 144, 148, 153, 156, 167, 170, 181, 185, 187, 190, 198, 203, 208, 213, 215, 218, 220, 220, 227, 230, 247, 250, 257, 258, 263, 268, 269, 279, 279, 283, 290, 297, 299, 305, 307, 315, 320, 325, 327, 331, 334, 340, 346, 352, 352, 365, 366, 375, 390, 397, 400, 407, 414, 417, 426, 427, 428, 431, 432, 436, 439, 444, 446, 448, 452, 454, 458, 461, 463, 467, 474, 477, 481, 485, 493, 494, 498, 501, 512, 514], "q = (0, 1/2, 1/2)": [132, 132, 133, 133, 150, 150, 151, 151, 184, 184, 186, 186, 195, 195, 201, 201, 213, 213, 216, 216, 220, 220, 233, 233, 237, 237, 241, 241, 256, 256, 270, 270, 278, 278, 282, 282, 316, 316, 327, 327, 334, 334, 340, 340, 348, 348, 353, 353, 359, 359, 376, 376, 396, 396, 407, 407, 415, 415, 422, 422, 429, 429, 431, 431, 439, 439, 445, 445, 454, 454, 457, 457, 470, 470, 472, 472, 484, 484, 499, 499, 505, 505, 513, 513], "q = (1/2, 1/2, 0)": [167, 167, 170, 170, 176, 176, 180, 180, 183, 183, 186, 186, 190, 190, 197, 197, 202, 202, 207, 207, 218, 218, 222, 222, 241, 241, 248, 248, 256, 256, 273, 273, 280, 280, 289, 289, 303, 303, 316, 316, 324, 324, 328, 328, 345, 345, 350, 350, 359, 359, 383, 383, 400, 400, 406, 406, 419, 419, 421, 421, 431, 431, 432, 432, 439, 439, 441, 441, 452, 452, 455, 455, 467, 467, 473, 473, 487, 487, 495, 495, 501, 501, 512, 512], "q = (1/2, 1/2, 1/2)": [171, 171, 176, 176, 180, 180, 182, 182, 184, 184, 187, 187, 189, 189, 191, 191, 201, 201, 202, 202, 219, 219, 222, 222, 238, 238, 243, 243, 261, 261, 267, 267, 285, 285, 288, 288, 302, 302, 311, 311, 323, 323, 335, 335, 346, 346, 349, 349, 358, 358, 384, 384, 399, 399, 406, 406, 419, 419, 421, 421, 430, 430, 432, 432, 440, 440, 442, 442, 451, 451, 456, 456, 467, 467, 474, 474, 486, 486, 495, 495, 500, 500, 512, 512]}, "dispersion_cm-1": {"(ζ, 0, 0)": {"ζ = 0": [0, 0, 0, 118, 122, 130, 133, 158, 158, 162, 187, 190, 192, 198, 203, 203, 208, 211, 216, 229, 233, 234, 239, 240, 245, 246, 247, 253, 261, 273, 273, 274, 278, 281, 286, 299, 300, 305, 309, 315, 326, 329, 337, 339, 343, 348, 349, 354, 362, 364, 371, 375, 392, 399, 399, 406, 410, 411, 419, 426, 427, 431, 437, 437, 439, 442, 445, 448, 450, 456, 459, 460, 462, 470, 470, 477, 480, 487, 489, 502, 504, 510, 510, 517], "ζ = 1/4*": [62, 70, 118, 131, 133, 138, 139, 154, 163, 181, 182, 190, 193, 195, 198, 202, 207, 211, 212, 221, 226, 233, 235, 238, 241, 246, 253, 255, 261, 262, 265, 275, 278, 284, 294, 298, 302, 307, 308, 323, 325, 326, 332, 333, 341, 345, 347, 349, 356, 365, 370, 371, 391, 397, 403, 409, 411, 413, 422, 427, 428, 430, 436, 438, 441, 444, 445, 447, 451, 453, 457, 461, 462, 469, 471, 478, 480, 485, 490, 500, 501, 506, 511, 516], "ζ = 1/2": [118, 121, 122, 123, 157, 158, 161, 164, 167, 170, 172, 176, 191, 192, 200, 202, 205, 211, 215, 216, 230, 233, 235, 236, 247, 251, 255, 257, 262, 262, 265, 274, 281, 284, 290, 297, 300, 302, 305, 310, 324, 325, 328, 330, 335, 343, 345, 352, 352, 363, 368, 374, 390, 396, 402, 407, 413, 417, 426, 426, 430, 431, 431, 439, 440, 442, 446, 450, 452, 454, 456, 458, 465, 468, 473, 479, 479, 485, 493, 497, 498, 501, 511, 514]}, "(0, ζ, 0)": {"ζ = 0": [0, 0, 0, 118, 122, 130, 133, 158, 159, 162, 188, 190, 192, 198, 203, 204, 208, 212, 216, 229, 233, 234, 239, 239, 245, 246, 247, 253, 261, 272, 273, 273, 281, 281, 286, 299, 301, 305, 309, 315, 325, 332, 337, 339, 342, 348, 349, 358, 361, 362, 371, 372, 391, 398, 399, 406, 409, 413, 419, 426, 427, 432, 437, 439, 441, 442, 446, 449, 452, 456, 459, 460, 463, 470, 471, 471, 481, 485, 491, 501, 504, 508, 510, 517], "ζ = 1/4*": [62, 68, 122, 138, 143, 144, 146, 148, 153, 174, 188, 190, 192, 193, 199, 206, 209, 214, 219, 222, 222, 226, 227, 235, 236, 247, 248, 255, 256, 263, 268, 271, 278, 280, 292, 296, 306, 312, 315, 329, 329, 335, 338, 340, 343, 349, 350, 354, 361, 362, 372, 372, 394, 398, 400, 409, 414, 415, 419, 425, 427, 431, 434, 436, 439, 442, 444, 448, 451, 455, 459, 460, 467, 469, 470, 473, 484, 486, 492, 500, 504, 507, 510, 516], "ζ = 1/2": [115, 115, 118, 118, 164, 164, 173, 173, 177, 177, 184, 184, 192, 192, 199, 199, 207, 207, 215, 215, 227, 227, 231, 231, 242, 242, 248, 248, 263, 263, 268, 268, 271, 271, 281, 281, 311, 311, 327, 327, 335, 335, 343, 343, 345, 345, 352, 352, 363, 363, 375, 375, 396, 396, 408, 408, 415, 415, 423, 423, 428, 428, 431, 431, 439, 439, 446, 446, 453, 453, 459, 459, 469, 469, 472, 472, 486, 486, 497, 497, 506, 506, 513, 513]}, "(0, 0, ζ)": {"ζ = 0": [0, 0, 0, 118, 122, 130, 134, 158, 158, 162, 187, 190, 192, 198, 203, 203, 208, 211, 216, 229, 233, 234, 239, 240, 245, 246, 247, 253, 261, 272, 273, 276, 278, 281, 286, 299, 300, 307, 309, 315, 327, 329, 337, 339, 345, 348, 349, 354, 358, 362, 371, 372, 391, 398, 399, 406, 410, 411, 419, 426, 427, 431, 437, 438, 439, 442, 445, 446, 450, 456, 459, 460, 462, 470, 470, 474, 480, 485, 489, 503, 504, 510, 512, 520], "ζ = 1/4*": [32, 36, 58, 93, 103, 143, 156, 159, 161, 164, 167, 184, 188, 193, 198, 204, 212, 214, 216, 219, 230, 238, 240, 244, 248, 249, 252, 255, 261, 271, 273, 275, 278, 282, 284, 295, 299, 304, 314, 317, 325, 331, 337, 339, 345, 347, 349, 353, 357, 364, 371, 372, 392, 397, 400, 407, 409, 411, 419, 426, 428, 430, 436, 439, 439, 442, 444, 446, 451, 456, 458, 460, 463, 469, 471, 474, 482, 484, 490, 502, 503, 510, 513, 520], "ζ = 1/2": [63, 63, 70, 70, 113, 115, 158, 159, 167, 174, 178, 180, 183, 187, 190, 200, 206, 208, 222, 222, 229, 233, 242, 246, 251, 255, 258, 260, 262, 267, 272, 274, 277, 281, 288, 290, 297, 303, 317, 319, 323, 332, 337, 338, 345, 349, 349, 353, 356, 366, 368, 372, 392, 396, 401, 407, 408, 411, 419, 425, 428, 429, 437, 438, 440, 442, 444, 447, 451, 456, 456, 460, 463, 468, 472, 474, 482, 483, 492, 499, 503, 509, 514, 519]}}, "density_of_states": {"bin_width_cm-1": 40, "percent_of_modes": [0, 0, 2, 5, 12, 11, 10, 8, 12, 6, 13, 13, 9]}, "mean_frequency_cm-1": 327, "mean_frequency_by_element_cm-1": {"Co": 269, "Si": 338, "P": 335}, "debye_temperature_of_the_mean_frequency_K": 627, "widest_gap_cm-1": 6, "branch_groups": [{"branches": 52, "range_cm-1": [0, 384], "kinetic_energy_percent": {"P": 41, "Si": 38, "Co": 21}}, {"branches": 32, "range_cm-1": [390, 521], "kinetic_energy_percent": {"Si": 51, "P": 46}}], "zero_point_energy_meV_per_atom": 60.8, "vibrational_free_energy_meV_per_atom": {"50 K": 61, "100 K": 60, "200 K": 53, "298 K": 38, "600 K": -45, "1000 K": -212}, "vibrational_entropy_J_per_K_mol_atoms": {"50 K": 0.4, "100 K": 3.0, "200 K": 10.9, "298 K": 18.1, "600 K": 33.6, "1000 K": 45.9}, "isochoric_heat_capacity_J_per_K_mol_atoms": {"50 K": 1.4, "100 K": 6.9, "200 K": 16.0, "298 K": 20.1, "600 K": 23.6, "1000 K": 24.4}, "isochoric_specific_heat_at_298_K_J_per_g_K": 0.595, "mean_on_site_force_constant_N_per_m": {"Co": 279, "Si": 213, "P": 229}, "rms_displacement_along_one_axis_at_298_K_Å": {"Co": 0.055, "Si": 0.067, "P": 0.064}, "rms_displacement_along_one_axis_at_0_K_Å": {"Co": 0.035, "Si": 0.046, "P": 0.044}, "rms_displacement_by_axis_at_298_K_Å": {"Co": {"a": 0.054, "b": 0.054, "c": 0.055}, "Si": {"a": 0.067, "b": 0.068, "c": 0.066}, "P": {"a": 0.064, "b": 0.064, "c": 0.063}}}, "ground_state": {"method": "r²SCAN", "program": "dft", "energy_above_hull_meV_per_atom": 0, "magnetic_order": "none"}, "notes_on_the_results": {"notes": ["The zone's boundary is listed only where a wave doubles the cell. The softest mode there has 40% of its kinetic energy on P, 36% on Si and 24% on Co, and moves the atoms mostly along b."]}, "run_times": {"this_property": ["r²SCAN single point, 379 runs: from 13 s (28 atoms, 64 k-points) to 67 s (56 atoms, 32 k-points) on 16 vCPUs, summing to 3.2 h.", "r²SCAN DFPT permittivity and Born charges with their ground state (28 atoms, 40 k-points, 168-point k-mesh for the density and further k-points of its own for the field's response): 5.0 min on 16 vCPUs (Intel Xeon).", "phonopy, phonon spectrum and thermal properties from given force constants (28 atoms): 6 s on 4 vCPUs (AMD EPYC).", "phonopy, phonon density of states from given force constants (28 atoms): 3 s on 4 vCPUs (AMD EPYC).", "phonopy, phonon dispersion from given force constants (28 atoms): 1 s on 4 vCPUs (AMD EPYC).", "Together these used 53 vCPU-hours."]}}